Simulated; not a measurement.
{"formula": "Ca3ScNi8", "space_group": "R3m", "property": "Bader charges", "method": {"name": "r²SCAN, with Bader's analysis of the density", "program": "our DFT code", "known_error": "In our tests on over 100 crystals, our DFT code's and VASP's mean charges of an element differed by 0.01 e in the median, and by about 0.3 e at most, in perchlorates, where our DFT code's match a calculation with all the electrons."}, "notes": ["A Bader charge is not an oxidation state: in a salt it's usually smaller, and in an alloy it also counts how the atoms share the space.", "Our own script averages the atoms' charges, and gives any maximum of the density on a bond between two like atoms of a non-metal or metalloid to those atoms.", "Electrons between the atoms, as in an electride, count as an atom's unless the density has a maximum there."], "caution": "The crystal's structure or ground state is in some doubt; see the notes after the results.", "structure": {"cell": {"a": 4.985, "c": 24.406}, "sites": [["Ca", "3a", 0, 0, 0], ["Ca", "3a", 0, 0, 0.1249], ["Ca", "3a", 0, 0, 0.4989], ["Sc", "3a", 0, 0, 0.6241], ["Ni", "3a", 0, 0, 0.3114], ["Ni", "3a", 0, 0, 0.8119], ["Ni", "9b", 0.1649, 0.8351, 0.8979], ["Ni", "9b", 0.1693, 0.8307, 0.3924]], "relaxed_in": "r²SCAN", "starting_structure": "a calculated one from the Alexandria database"}, "values": {"mean_charges_e": {"Ca": 1.24, "Sc": 1.51, "Ni": -0.65}, "mean_basin_volumes_Å3": {"Ca": 12.2, "Sc": 11.4, "Ni": 15.9}}, "ground_state": {"method": "r²SCAN", "program": "our DFT code", "energy_above_hull_meV_per_atom": 25, "magnetic_order": "ferromagnetic", "kind_of_order_is_decided_in_this_method": false}, "notes_on_the_results": {"notes": ["The remaining notes are on the crystal's structure and ground state.", "The magnetic order is undecided, since the lowest states are too close to rank with confidence. DFT often gives a metal weak moments that the real one lacks, so this one's may not be real."]}, "run_times": {"this_property": ["Our DFT code, r²SCAN single point with Bader charges (12 atoms, 500 k-points, spin-polarised): 74 s on 16 vCPUs (AMD EPYC)."]}}